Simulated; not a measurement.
{"formula": "Cd3P2", "space_group": "P4_2/nmc", "property": "the gap and the moments in a hybrid functional", "method": {"name": "a hybrid functional, starting from the crystal as relaxed in r²SCAN", "program": "dft", "settings": {"hybrid": "r2SCANh"}, "run_in": "r²SCANh", "as_run": ["The DFT code calculated the crystal as relaxed in r²SCAN, with no atom moved, in r²SCANh, which has 10% exact exchange at every range, with the rest of exchange and correlation from r²SCAN."], "in_general": "Bands and any moments are made self-consistent in the hybrid from the ground state's magnetic order, with atoms held and without spin–orbit coupling. The less a crystal screens, the more exact exchange it needs. In our tests against 125 nonmagnetic solids' measured gaps, HSE06 was mostly nearer where PBE0 gave under 5 eV, which averaged 0.5 too wide. PBE0 was nearer above. Beyond 6.5 eV both fell short. The DFT code gives the levels and the moments, and our own scripts find the band edges among them.", "caveats": ["This is the tetragonal Cd₃P₂, of the Zn₃P₂ type. It has also been described as cubic."]}, "notes": ["The DFT code calculated the crystal as relaxed in r²SCAN, with no atom moved, in r²SCANh, which has 10% exact exchange at every range, with the rest of exchange and correlation from r²SCAN."], "values": {"band_gap_by_r²SCANh_in_eV": 0.82}, "structure": {"origin_choice": 2, "cell": {"a": 8.788, "c": 12.341}, "sites": [["Cd", "8g", 0.25, 0.0398, 0.1325], ["Cd", "8g", 0.25, 0.5068, 0.3998], ["Cd", "8g", 0.25, 0.5355, 0.8511], ["P", "4c", 0.75, 0.25, 0.0073], ["P", "4d", 0.25, 0.25, 0.4906], ["P", "8f", 0.0075, 0.9925, 0.25]], "relaxed_in": "r²SCAN", "starting_structure": "a calculated one from the Materials Project"}, "notes_on_the_results": {"notes": ["Band gap (r²SCANh): 0.82 eV, direct, at Γ. r²SCAN's own gap is 0.38 eV, and direct."]}, "run_times": {"this_calculation": ["r²SCANh single point (40 atoms, 8 k-points): 21 s on 32 vCPUs (AMD EPYC).", "r²SCANh single point with band energies (40 atoms, 8 k-points, bands at 2 k-points): 64 s on 32 vCPUs (Intel Xeon).", "Together these used 45 vCPU-minutes."]}}